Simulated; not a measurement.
{"formula": "Ca4Ag3Sn", "space_group": "Pmm2", "property": "relaxed structure and formation energy", "method": {"name": "r²SCAN", "program": "dft", "known_error": "On alloys and other crystals with few anions or none in our tests, it missed measured formation enthalpies by 0.05 eV per atom and volumes by 1.5% on average. Its competing phases and elements may have used any of our builds. Put on one zero, their energies agreed within 0.13 meV per atom in nine of ten, but about one magnetic run in fifty ended in another state."}, "notes": ["A learned potential took the relaxation's first steps, and DFT finished it. No distortion of lower symmetry was looked for, except any that an order of spins or orbitals brings, so the crystal may be unstable against one.", "The values with spin–orbit coupling rest on a further run, with no atom moved. All the others leave it out.", "The hull is built from a list of measured and predicted phases of these elements, in the same method. Most of those were relaxed by a learned potential and then loosely by DFT, which in a few left the potential's cell as it was.", "In our tests the cohesive energies of 22 transition metals missed by 0.4 eV per atom on average, and a compound carries its elements' errors in proportion.", "The states at the Fermi level are averaged over about 0.1 eV.", "A label such as Ca1 counts that element's sites, in the structure's order.", "The formation energy is relative to fcc Ca, fcc Ag and grey Sn.", "r²SCAN puts grey tin, the reference for Sn, about 0.1 eV per atom too far below white tin, the metal (against the real difference in Mehl et al., arXiv:2010.07168). So a metal's formation energy can be about 0.1 eV too high for each Sn atom, as our fit to measured intermetallics also finds, with a wide scatter. That changes its energy above the hull only where elemental Sn is a competing phase."], "caution": "Some of these results are doubtful; see the notes after them.", "values": {"formation_energy_eV_per_atom": -0.405, "energy_above_hull_meV_per_atom": 64, "cohesive_energy_eV_per_atom": 2.93, "band_gap_eV": 0.0, "states_at_fermi_level_per_eV_per_atom": 0.5, "unenhanced_sommerfeld_coefficient_mJ_per_K2_per_mol_of_atoms": 1.18, "density_g_per_cm3": 4.55, "volume_Å3_per_atom": 27.48, "magnetic_order": "none", "formation_energy_with_spin_orbit_eV_per_atom": -0.406, "band_gap_with_spin_orbit_eV": 0.0, "states_at_fermi_level_with_spin_orbit_per_eV_per_atom": 0.5, "dimensions_of_bonding": 3, "is_polar": true, "nearest_neighbours_Å": {"Ag–Ag": 2.88, "Ag–Sn": 2.96, "Ca–Ag": 3.14, "Ca–Sn": 3.21}, "neighbours": {"Ca1": "4 Sn at 3.21 Å, 3 Ag (2 at 3.23 and 1 at 3.30 Å) and 8 Ca (4 at 3.99, 2 at 4.02 and 2 at 4.11 Å)", "Ca2": "5 Ag (4 at 3.22 and 1 at 3.24 Å), 2 Sn at 3.27 Å and 8 Ca (4 at 3.94, 2 at 4.02 and 2 at 4.11 Å)", "Ca3": "7 Ag (2 at 3.16, 4 at 3.22 and 1 at 3.24 Å) and 8 Ca (4 at 3.94 and 4 at 4.02 Å)", "Ca4": "6 Ag (2 at 3.14 and 4 at 3.22 Å), 1 Sn at 3.26 Å and 8 Ca (4 at 3.99 and 4 at 4.02 Å)", "Ag1 and Ag2": "2 Ag at 2.88 Å and 7 Ca at 3.14 to 3.30 Å", "Ag3": "2 Sn at 2.96 Å and 7 Ca (4 at 3.22, 2 at 3.23 and 1 at 3.24 Å)", "Sn": "2 Ag at 2.96 Å and 7 Ca (4 at 3.21, 1 at 3.26 and 2 at 3.27 Å)"}, "lowest_mixture_of_other_formulas": [{"formula": "CaAg2", "space_group": "Imma", "share_of_atoms": 0.375, "formation_energy_eV_per_atom": -0.28, "structure_is_from": "the Materials Project"}, {"formula": "Ca2Sn", "space_group": "Pnma", "share_of_atoms": 0.375, "formation_energy_eV_per_atom": -0.766, "structure_is_from": "the Materials Project"}, {"formula": "CaAg", "space_group": "Cmcm", "share_of_atoms": 0.25, "formation_energy_eV_per_atom": -0.306, "structure_is_from": "the Materials Project"}], "energy_above_that_mixture_meV_per_atom": 64}, "structure": {"cell": {"a": 4.017, "b": 4.761, "c": 11.496}, "sites": [["Ca", "1a", 0, 0, 0], ["Ca", "1b", 0, 0.5, 0.2909], ["Ca", "1c", 0.5, 0, 0.5013], ["Ca", "1d", 0.5, 0.5, 0.7827], ["Ag", "1a", 0, 0, 0.7133], ["Ag", "1b", 0, 0.5, 0.5728], ["Ag", "1c", 0.5, 0, 0.2197], ["Sn", "1d", 0.5, 0.5, 0.0663]], "relaxed_in": "r²SCAN", "before_relaxation": {"source": "a calculated one from the Alexandria database", "space_group": "Pmm2", "cell": {"a": 3.923, "b": 4.848, "c": 11.628}, "sites": [["Ca", "1a", 0, 0, 0], ["Ca", "1b", 0, 0.5, 0.2973], ["Ca", "1c", 0.5, 0, 0.5048], ["Ca", "1d", 0.5, 0.5, 0.785], ["Ag", "1a", 0, 0, 0.7195], ["Ag", "1b", 0, 0.5, 0.5733], ["Ag", "1c", 0.5, 0, 0.225], ["Sn", "1d", 0.5, 0.5, 0.069]]}}, "notes_on_the_results": {"notes": ["Another structure of this formula, one from Alexandria in space group R-3m, lies 29 meV per atom below the crystal. That structure has a formation energy of −0.434 eV per atom and 25.8 Å³ per atom, and is listed with 8 atoms in its primitive cell. On its own mesh of k-points, that structure's gap is zero in r²SCAN.", "No lower state came from starting with parallel spins."]}, "run_times": {"relaxation_and_ground_state": ["The learned potential PET-MAD, first guess at the structure, which DFT may not use (8 atoms): 12 s on 4 vCPUs (AMD EPYC).", "r²SCAN single point, 5 runs (8 atoms): from 22 s (180 k-points, light settings) to 50 s (180 k-points, spin-polarised, light settings) on 4 vCPUs (Intel Xeon), summing to 3.4 min.", "r²SCAN relaxation, 2 runs (8 atoms): 10 s (168 k-points, 6 steps) and 15 s (378 k-points, 5 steps) on 16 vCPUs (AMD EPYC).", "r²SCAN single point with band energies (8 atoms, 210 k-points, bands at 197 k-points): 12 s on 16 vCPUs (AMD EPYC).", "r²SCAN single point with density of states (8 atoms, 108 k-points, 864-point k-mesh for the density of states): 11 s on 16 vCPUs (AMD EPYC).", "r²SCAN+SOC single point with density of states (8 atoms, 108 k-points, 864-point k-mesh for the density of states): 38 s on 16 vCPUs (AMD EPYC).", "Together these used 37 vCPU-minutes."]}}